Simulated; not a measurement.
{"formula": "RbCuMnS3", "space_group": "P2_1/m", "property": "band gap", "method": {"name": "HSE06, without phonons or spin–orbit coupling", "program": "dft", "known_error": "In our tests HSE06 and r²SCAN disagreed on which magnets are half-metals, as on Co₂MnSi and Co₂FeSi, and we have no test of one spin's gap against measurement."}, "notes": ["HSE06 exaggerates a metal's splitting of the spins, and can make a half-metal of one that really has no such gap, or no moments.", "The calculation keeps the crystal's symmetry, so it could miss a gap that needs orbitals or charges to order, or atoms to pair.", "The remaining notes are on the crystal's structure and ground state.", "Without a U, r²SCAN can turn an insulating sulfide or selenide with moments into a metal, as r²SCAN did GaV₄S₈ in our tests, though most such metals had no gap in HSE06 either.", "r²SCAN can give a metal moments that are too large, or that the real one lacks, and can choose the wrong order."], "caution": "The crystal's structure or ground state is in some doubt; see the notes after the results.", "structure": {"cell": {"a": 8.383, "b": 3.641, "c": 9.189, "beta": 113.79}, "sites": [["Rb", "2e", 0.2322, 0.25, 0.2647], ["Cu", "2e", 0.0767, 0.25, 0.5996], ["Mn", "2e", 0.6754, 0.25, 0.149], ["S", "2e", 0.1391, 0.25, 0.8636], ["S", "2e", 0.5213, 0.25, 0.8672], ["S", "2e", 0.7724, 0.25, 0.4311]], "relaxed_in": "r²SCAN", "starting_structure": "a calculated one from the Alexandria database"}, "values": {"band_gap_eV": 0.0, "gap_of_one_spin_eV": 1.79}, "ground_state": {"method": "r²SCAN", "program": "dft", "energy_above_hull_meV_per_atom": 27, "band_gap_eV": 0.0, "magnetic_order": "ferromagnetic", "kind_of_order_is_decided_in_this_method": false}, "notes_on_the_results": {"notes": ["It is a half-metal in HSE06: the minority spin has a gap of 1.79 eV, with the Fermi level about 0.2 eV above the gap's lower edge.", "In r²SCAN it isn't a half-metal.", "The remaining notes are on the crystal's structure and ground state.", "The magnetic order is undecided, since the lowest states are too close to rank with confidence."]}, "run_times": {"this_property": ["HSE06 single point with band energies (12 atoms, 72 k-points, bands at 9 k-points, spin-polarised): 2.4 min on 16 vCPUs (Intel Xeon).", "HSE06 single point with band energies (12 atoms, 72 k-points, bands at 9 k-points, spin-polarised): 85 s on 32 vCPUs (Intel Xeon).", "PBEsol+U single point, 6 runs (12 atoms, 12 k-points, spin-polarised): 5 to 8 s each on 4 vCPUs (AMD EPYC), summing to 39 s.", "PBEsol+U search for the lowest filling of the orbitals (12 atoms, 12 k-points, spin-polarised, light settings): 5 s on 4 vCPUs (AMD EPYC).", "Together these used 87 vCPU-minutes."]}}